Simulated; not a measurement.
{"formula": "Cs2KMn2Cl7", "space_group": "I4/mmm", "property": "band gap", "method": {"name": "HSE06, without phonons or spin–orbit coupling", "program": "dft"}, "notes": ["Whether the gap is direct is judged in the zone of the magnetic cell, which is twice as large as the crystal's primitive cell and folds its bands.", "Excitations within a partly filled d shell can absorb light far below this gap.", "The remaining notes are on the crystal's structure and ground state.", "r²SCAN+U+rVV10 can choose the wrong magnetic order, or give one to a crystal that really has none."], "values": {"band_gap_eV": 5.46, "gap_type": "indirect", "least_direct_gap_eV": 5.58, "sizes_of_the_largest_moments_within_atomic_spheres_μB": {"Mn": 4.46}}, "structure": {"cell": {"a": 5.065, "c": 26.668}, "sites": [["Cs", "4e", 0, 0, 0.1814], ["K", "2a", 0, 0, 0], ["Mn", "4e", 0, 0, 0.4052], ["Cl", "2b", 0, 0, 0.5], ["Cl", "4e", 0, 0, 0.3113], ["Cl", "8g", 0, 0.5, 0.0899]], "relaxed_in": "r²SCAN+U+rVV10 (U = 1.7 eV on Mn)", "starting_structure": "a calculated one from the Alexandria database"}, "ground_state": {"method": "r²SCAN+U+rVV10", "program": "dft", "energy_above_hull_meV_per_atom": 24, "band_gap_eV": 4.73, "magnetic_order": "antiferromagnetic"}, "notes_on_the_results": {"on_the_method": {"known_error": "We have no test on such salts of divalent manganese, and in our tests on ten ionic halides without moments, to which it gave 4 to 6 eV, HSE06 was 1.1 to 2.6 eV narrower than the measured band gap."}}, "run_times": {"this_property": ["HSE06 single point with band energies (24 atoms, 15 k-points, bands at 9 k-points, spin-polarised): 68 s on 32 vCPUs (Intel Xeon)."]}}